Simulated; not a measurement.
{"formula": "C7H8ClN3O4S2", "space_group": "P2_1", "property": "orbital make-up of the electronic states", "method": {"name": "r²SCAN+rVV10, with Löwdin's projections of the states", "program": "our DFT code", "known_error": "In our tests on 61 crystals, our DFT code and VASP agreed within 0.05 eV on a centre and 1 point on a share nine times in ten, but another choice of orbitals often changes a share by 10 to 60% of itself, and typically moves a centre by 0.1 eV, or by 0.3 for an early metal's d and 0.7 for a metal's p."}, "notes": ["Our DFT code projects the states on free atoms' orbitals, made orthogonal by Löwdin's method, and our own script averages over energy, so counts and shares are approximate.", "A shell's centre is the mean energy of the middle 80% of its filled states, over all its element's atoms, and its marks are the means around their 10% and 90% points. Its count includes its share of the bonds, so a formally empty shell has one too.", "Energies are from the valence-band top, and states are counted down to −12 eV. A shell may have gaps between its marks, so its centre is a mean and needn't be a level. Weight in a distant band can pull a mark far out, and the centre too.", "The shares of the highest filled and the lowest empty state are means over any states that are degenerate with them. Those within 0.3 eV can differ, since a flatter band nearby can outweigh that state.", "The rest of the states lies in shells that aren't named, such as most elements' outer s, or in no orbital, as between the atoms.", "The remaining notes are on the crystal's structure and ground state.", "In a crystal of molecules, the gap in r²SCAN+rVV10 was typically 35 to 45% narrower than by G₀W₀ in our tests."], "caution": "Some of these results are doubtful; see the notes after them.", "structure": {"cell": {"a": 7.219, "b": 8.475, "c": 9.9, "beta": 111.1}, "sites": [["C", "2a", 0.0091, 0, 0.0811], ["C", "2a", 0.0001, 0.5268, 0.5432], ["C", "2a", 0.068, 0.9951, 0.3426], ["C", "2a", 0.1164, 0.9932, 0.5976], ["C", "2a", 0.2635, 0.9343, 0.3809], ["C", "2a", 0.3101, 0.9323, 0.6345], ["C", "2a", 0.382, 0.9061, 0.5237], ["H", "2a", 0.0286, 0.381, 0.9626], ["H", "2a", 0.0707, 0.5839, 0.0031], ["H", "2a", 0.1482, 0.5733, 0.568], ["H", "2a", 0.1819, 0.5787, 0.8128], ["H", "2a", 0.2666, 0.1368, 0.1496], ["H", "2a", 0.385, 0.0371, 0.9624], ["H", "2a", 0.4437, 0.6206, 0.1023], ["H", "2a", 0.4679, 0.3628, 0.45], ["O", "2a", 0.2952, 0.7422, 0.1853], ["O", "2a", 0.3491, 0.3381, 0.1974], ["O", "2a", 0.3586, 0.7581, 0.8624], ["O", "2a", 0.4406, 0.4419, 0.7128], ["N", "2a", 0.0492, 0.5257, 0.7949], ["N", "2a", 0.2221, 0.0231, 0.1169], ["N", "2a", 0.4952, 0.0214, 0.9225], ["S", "2a", 0.3539, 0.8988, 0.2426], ["S", "2a", 0.4604, 0.8772, 0.8114], ["Cl", "2a", 0.014, 0.0283, 0.7279]], "relaxed_in": "r²SCAN+rVV10", "starting_structure": "a measured one from the Crystallography Open Database"}, "values": {"filled_shells": {"C 2p": {"electrons_per_atom": 2.7, "centre_eV": -5.54, "lower_mark_eV": -10.1, "upper_mark_eV": -1.3}, "H 1s": {"electrons_per_atom": 0.6, "centre_eV": -6.97, "lower_mark_eV": -10.7, "upper_mark_eV": -3.5}, "O 2p": {"electrons_per_atom": 4.8, "centre_eV": -3.94, "lower_mark_eV": -7.5, "upper_mark_eV": -2.3}, "N 2p": {"electrons_per_atom": 3.9, "centre_eV": -5.37, "lower_mark_eV": -9.9, "upper_mark_eV": -1.3}, "S 3p": {"electrons_per_atom": 1.5, "centre_eV": -7.76, "lower_mark_eV": -10.4, "upper_mark_eV": -4.8}, "Cl 3p": {"electrons_per_atom": 5.0, "centre_eV": -3.42, "lower_mark_eV": -6.8, "upper_mark_eV": -1.5}}, "shares_within_0.3_eV_of_the_valence_band_top_percent": {"C 2p": 49, "N 2p": 39, "O 2p": 6, "H 1s": 3, "the rest": 2}, "shares_within_0.3_eV_of_the_conduction_band_bottom_percent": {"C 2p": 80, "O 2p": 3, "S 3p": 3, "Cl 3p": 3, "N 2p": 2, "H 1s": 1, "the rest": 8}, "shares_of_the_highest_filled_state_percent": {"C 2p": 49, "N 2p": 40, "O 2p": 5, "H 1s": 3, "the rest": 2}, "shares_of_the_lowest_empty_state_percent": {"C 2p": 78, "S 3p": 4, "O 2p": 4, "Cl 3p": 3, "N 2p": 3, "H 1s": 1, "the rest": 8}}, "ground_state": {"method": "r²SCAN+rVV10", "program": "our DFT code", "energy_above_hull_meV_per_atom": 282, "magnetic_order": "none"}, "notes_on_the_results": {"notes": ["What a shell has below the lowest energy that is counted, as in the 2s bands of N, O and F, is left out, so its count can be short. That limit may run through a band here, so the marks and centres of C 2p, H 1s and S 3p may depend on it."]}, "run_times": {"this_property": ["Our DFT code, r²SCAN+rVV10 single point with density of states (50 atoms, 36 k-points, 378-point k-mesh for the density of states): 4.1 min on 16 vCPUs (Intel Xeon)."]}}